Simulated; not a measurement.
{"formula": "La2RhZn7", "space_group": "P-4m2", "property": "plasma frequency and Fermi velocity", "method": {"name": "r²SCAN", "program": "The DFT code and BoltzTraP2 26.3.1", "known_error": "In our tests on 28 metals, its plasma frequencies missed the measured ones by 13% in the median and were mostly too high, most of all in the magnets Fe and FeSn, at 1.7 and 2.6 times the measured."}, "notes": ["BoltzTraP2 interpolated the bands from 276 irreducible k-points. The sums over the Fermi surface are at 300 K, without spin–orbit coupling. The plasma frequency is Drude's, unscreened. All electrons are taken to have one mean free path λ, which isn't calculated. Correlations that make electrons heavier are left out."], "values": {"plasma_frequency_eV": 4.31, "rms_fermi_velocity_1e5_m_per_s": 4.9, "resistivity_times_mean_free_path_1e-16_ohm_m2": 13.5, "lowest_plasma_frequency_eV": 3.27, "highest_plasma_frequency_eV": 4.75, "resistivity_times_mean_free_path_along_best_axis_1e-16_ohm_m2": 11.2, "resistivity_times_mean_free_path_along_worst_axis_1e-16_ohm_m2": 23.2}, "structure": {"cell": {"a": 4.35, "c": 10.087}, "sites": [["La", "2g", 0, 0.5, 0.2407], ["Rh", "1a", 0, 0, 0], ["Zn", "1b", 0.5, 0.5, 0], ["Zn", "1c", 0.5, 0.5, 0.5], ["Zn", "1d", 0, 0, 0.5], ["Zn", "2g", 0, 0.5, 0.6275], ["Zn", "2g", 0, 0.5, 0.8741]], "relaxed_in": "r²SCAN", "starting_structure": "a calculated one from the Alexandria database"}, "ground_state": {"method": "r²SCAN", "program": "dft", "energy_above_hull_meV_per_atom": 64, "magnetic_order": "none"}, "notes_on_the_results": {"notes": ["The plasma frequency is 4.75 eV in the ab plane and 3.27 along c, with a root mean square of 4.31. On their own k-mesh, these sums have 0.56 states per eV and atom at the Fermi level.", "The resistivity times λ is 11.2 × 10⁻¹⁶ Ω m² in the ab plane and 23.2 along c, with a harmonic mean of 13.5."]}, "run_times": {"this_property": ["r²SCAN single point with band energies (10 atoms, 256 k-points, bands at 50 k-points): 17 s on 4 vCPUs (AMD EPYC).", "r²SCAN single point with band energies, 4 runs (10 atoms, 256 k-points): from 14 s (bands at 126 k-points) to 29 s (bands at 320 k-points) on 16 vCPUs (AMD EPYC), summing to 92 s.", "BoltzTraP2, band interpolation and Boltzmann transport, 3 runs (10 atoms): from 5 s (7 bands, 50 irreducible k-points) to 7 s (8 bands, 276 irreducible k-points) on 4 vCPUs (AMD EPYC), summing to 17 s.", "Together these used 27 vCPU-minutes."]}}